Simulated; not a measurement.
{"material": "amorphous Si₄₇B₂₉Al₁₆Ge₈ oxide", "nominal_atomic_percent": {"Al": 5.77, "B": 10.45, "Ge": 2.88, "O": 63.96, "Si": 16.94}, "how_its_cells_were_made": "The learned potential PET-MAD-S 1.6 cooled 6 melts of about 100 atoms (starting temperature 4000 to 4500 K) at 110 to 120 K/ps, with its pressure corrected to DFT's, to 45% of their starting temperature, and then to 300 K in a few ps. VASP, in r²SCAN+rVV10 without spin, then relaxed each glass's atoms and volume at 0 K. Springs kept the hot anions from pairing. So fast a quench leaves more disorder than a real glass has, and the composition may really crystallise or unmix.", "cell": "Number 4 of 6. One cell's values scatter about the glass's.", "atoms_in_the_cell": {"Al": 6, "B": 10, "Ge": 3, "O": 64, "Si": 17}, "structure": {"method": "A learned potential's quench, last relaxed in r²SCAN+rVV10 by our DFT code.", "cubic_cell_side_angstrom": 11.491, "positions_angstrom": {"Al": [[2.23, 5.41, 6.51], [3.62, 9.95, 9.23], [0.89, 5.04, 8.86], [5.5, 8.29, 10.35], [6.31, 6.42, 3.64], [3.45, 3.3, 8.36]], "B": [[6.74, 10.99, 2.26], [0.35, 9.58, 10.47], [11.34, 4.76, 3.15], [1.15, 2.42, 9.88], [10.87, 7.58, 8.99], [1.14, 3.0, 2.06], [3.19, 1.14, 10.24], [9.38, 4.15, 1.71], [3.72, 1.93, 5.81], [2.98, 1.52, 1.27]], "Ge": [[10.76, 5.49, 5.83], [4.56, 4.36, 5.01], [8.45, 3.18, 6.19]], "O": [[9.72, 1.3, 9.81], [4.5, 10.42, 3.87], [3.47, 1.06, 0.08], [3.47, 0.15, 9.41], [0.86, 4.3, 2.32], [7.35, 1.79, 8.94], [5.88, 6.69, 9.91], [2.79, 9.5, 5.51], [3.33, 0.66, 5.43], [11.05, 6.3, 8.83], [3.77, 8.83, 10.73], [10.03, 4.71, 2.77], [5.4, 4.99, 3.61], [8.53, 6.54, 10.25], [8.1, 2.48, 4.63], [9.6, 9.65, 5.95], [8.69, 4.99, 0.87], [7.94, 0.0, 5.37], [7.03, 0.62, 2.99], [3.2, 9.68, 1.69], [1.5, 5.76, 10.4], [1.74, 7.65, 0.72], [2.56, 9.21, 8.15], [7.59, 9.92, 2.2], [0.51, 4.93, 6.93], [7.32, 6.37, 7.78], [3.17, 2.45, 6.91], [10.78, 6.45, 0.34], [1.51, 9.93, 11.09], [6.54, 8.84, 0.06], [5.53, 10.96, 1.6], [10.33, 7.15, 5.89], [5.05, 3.13, 8.9], [6.42, 7.51, 2.37], [10.19, 8.46, 8.24], [2.19, 7.12, 6.55], [8.68, 7.72, 1.13], [0.52, 9.14, 6.55], [10.9, 10.48, 10.21], [6.97, 6.76, 5.16], [8.8, 11.3, 7.89], [9.37, 2.8, 1.51], [2.9, 4.76, 5.08], [4.96, 10.47, 6.53], [9.6, 0.81, 3.32], [0.18, 5.28, 4.35], [9.24, 4.68, 5.84], [2.59, 4.81, 8.17], [0.71, 1.31, 10.57], [7.27, 4.39, 9.48], [4.65, 2.6, 5.03], [0.15, 8.19, 10.16], [7.29, 9.46, 7.04], [0.44, 3.42, 9.42], [9.43, 2.26, 7.31], [5.18, 5.26, 6.44], [3.25, 0.74, 2.36], [0.26, 2.01, 2.43], [10.34, 0.5, 0.79], [5.33, 9.42, 8.91], [2.58, 2.35, 9.7], [2.27, 2.68, 1.37], [6.94, 3.44, 7.0], [5.28, 7.8, 6.88]], "Si": [[8.17, 0.96, 4.08], [9.15, 6.43, 0.26], [5.73, 9.28, 7.3], [2.06, 8.69, 6.71], [7.24, 6.0, 9.37], [8.4, 10.51, 6.55], [6.6, 3.2, 8.59], [6.23, 6.5, 6.57], [10.77, 0.55, 10.73], [3.87, 10.66, 5.34], [4.12, 10.85, 2.36], [7.28, 8.5, 1.43], [0.73, 6.84, 11.22], [8.81, 1.3, 8.49], [10.54, 8.55, 6.63], [10.26, 1.54, 2.04], [2.6, 8.98, 0.39]]}}, "density": {"method": "The volume that VASP's r²SCAN+rVV10 gave after the learned potential's quench.", "known_error": "It was 4% from the measured density (root mean square) in 45 oxide glasses and dense films.", "g_per_cm3": 2.18}, "thermal_conductivity": {"method": "Calculated by the harmonic theory of Allen and Feldman, in r²SCAN+rVV10 without spin, by our plane-wave PAW DFT code. That relaxed the cell's atoms again at its volume, to 0.003 eV/Å, and found its force constants by perturbation theory, at 500 eV and Γ. They were interpolated to 4×4×4 wavevectors, with the long-ranged forces of the Born charges. A mode's diffusivity sums its couplings to the others by the heat flux, and we gave that sum's delta function a Gaussian's standard deviation of 1.6 meV, which is four spacings of the lower half of the modes. The modes have Bose–Einstein statistics, and the structure is frozen at every temperature. Anharmonicity, the long free paths of sound waves, any electrons' heat and a film's interfaces are left out.", "known_error": "It usually reads low, and it failed its check on films. For about 55 bulk oxide glasses at room temperature, it gave a median 0.8 of the measured value, and 0.65 to 1.1 for eight in ten. About a quarter of those were measured as diffusivities, which we multiplied by our own heat capacities. For 19 oxide and nitride films the median was 0.8 too, but that range was 0.5 to 1.6, and it predicted the changes between one laboratory's films no better than assuming none. In–Zn and In–Ga–Zn oxides read 0.45 to 0.75, and no oxide of Hf or Zr could be checked. Other temperatures are nearly unchecked, and the cold values can be much lower still, as Si₃N₄'s was at 100 K.", "at_300_k_w_per_m_k": 0.711, "along_x_y_and_z_at_300_k_w_per_m_k": [0.681, 0.769, 0.682], "by_temperature_w_per_m_k": {"100 K": 0.368, "150 K": 0.5, "200 K": 0.592, "250 K": 0.659, "300 K": 0.711, "400 K": 0.782, "500 K": 0.827, "600 K": 0.857}}, "dielectric_response": {"method": "Perturbation theory in r²SCAN+rVV10 by our DFT code, on a shifted 2×2×2 mesh, with the ions' part from the harmonic modes at Γ. One soft mode can dominate that part in a cell.", "known_error": "These weren't themselves checked against measurements. In 356 oxide cells both constants were a median 2% above those of a method in VASP, whose static constant erred by about 25% against measured oxides. That one was 1.6 to 1.8 times too high for five of nine films with much La or Zr, and only 0.4 to 0.6 of the four highest measured constants, those of Nb₂O₅, SrTa₂O₆, LaLuO₃ and a bismuth borate.", "electronic_dielectric_constant": 2.13, "static_dielectric_constant": 3.84, "mean_born_charges_e": {"Al": 2.6, "B": 2.19, "Ge": 3.09, "O": -1.58, "Si": 3.2}}, "run_times": ["r²SCAN+rVV10 relaxation, perturbation theory with a field and Allen–Feldman sums in our DFT code (100 atoms): 459 s on 16 vCPUs (AMD EPYC)."]}